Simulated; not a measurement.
{"formula": "YAg6In6", "space_group": "Immm", "property": "optical response and colour of a metal", "method": {"name": "r²SCAN", "program": "dft", "known_error": "In our tests on 21 metals, its reflectance near 633 nm missed the measured one by 4 percentage points in the median, but by 19 to 28 in copper, TiN and AuAl₂, and in an earlier test by 38 in VN."}, "notes": ["The spectrum is that of independent particles, without local fields or spin–orbit coupling. The free electrons' damping isn't calculated, but taken as 0.1 eV. The transitions between bands are smeared by 0.1 eV, and their lifetimes, which would smooth peaks and dips, are left out.", "A reflectance is a flat surface's at normal incidence, and the colour is that of its mirror reflection in daylight. They and ε are means over polarisations. The film is free-standing and has that mean ε, and the sunlight is AM1.5G. The sphere is far smaller than the wavelength, and a value for a range is a mean over photon energy.", "r²SCAN puts the filled d bands of Ag too high, so any transitions from them begin too low, in a true metal by some tenths of an eV.", "The lowest plasmon is taken as the first energy at which ε₁ rises through zero with an ε₂ under 2, or under 5 if that zero is sharp. The strongest peak of energy loss can lie far higher. Over 8 eV ε₁ often grazes zero, so the plasmon can be many eV wide, and another zero could have counted. Its energy hasn't been tested against measurement."], "structure": {"cell": {"a": 5.782, "b": 9.569, "c": 9.771}, "sites": [["Y", "2a", 0, 0, 0], ["Ag", "4h", 0, 0.2618, 0.5], ["Ag", "8k", 0.25, 0.25, 0.25], ["In", "4g", 0, 0.3458, 0], ["In", "4i", 0, 0, 0.3416], ["In", "4j", 0.5, 0, 0.1787]], "relaxed_in": "r²SCAN", "starting_structure": "a calculated one from the Alexandria database"}, "values": {"unscreened_plasma_energy_of_free_electrons_eV": 5.05, "least_unscreened_plasma_energy_over_polarisations_eV": 4.89, "polarisation_of_plasmon_and_onset": "none, as they are those of the mean ε", "lowest_plasmon_eV": 10.63, "interband_onset_eV": null, "reflectance_percent": {"450 nm": 69, "550 nm": 68, "633 nm": 69, "650 nm": 68}, "permittivity_at_633_nm": {"ε1": -12, "ε2": 29}, "interband_ε2": {"0.5 eV": 63, "0.75 eV": 52, "1 eV": 41, "1.25 eV": 39, "1.5 eV": 35, "2 eV": 28, "3 eV": 12, "5 eV": 3.6}, "plasmonic_quality_−ε1/ε2_at_633_nm": 0.41, "colour_CIELAB": {"L*": 86, "a*": -1, "b*": 0, "C*": 1}, "sunlight_absorbed_by_an_opaque_piece_percent": 31, "daylight_through_a_10_nm_film_percent": 16, "width_of_hyperbolic_range_eV": 0.0, "absorption_of_a_small_sphere_in_water_um2_per_um3": {"400 to 700 nm": 12, "700 to 1350 nm": 3.6}, "mean_interband_ε2_from_800_to_2500_nm": 45}, "ground_state": {"method": "r²SCAN", "program": "dft", "energy_above_hull_meV_per_atom": 1, "magnetic_order": "none"}, "notes_on_the_results": {"notes": ["The free electrons' plasma energy is 5.05 eV (5.2 along a, 4.9 along b and 5.1 along c). With the transitions between bands, the lowest plasmon lies at 10.63 eV, where the mean ε₁ rises through zero and ε₂, with the free electrons' part, is 1.1.", "The mean ε₂ of the transitions between bands is already over 1 at 0.3 eV, the lowest energy that is looked at, so no onset is given. A clear window, in which it stays under 1 just above the plasmon, is looked for only where the plasmon lies under 5 eV.", "At 633 nm, depending on the polarisation, it reflects 71% along a, 64% along b and 71% along c, a contrast of 7 points.", "The absorption of a small sphere of it in water has no strong, clear peak between 0.5 and 5 eV, but rises to 148 μm² per μm³ by 5 eV. The sphere's plasmon needs ε₁ near −3.5 and a small ε₂.", "From 1.24 eV to 1.71 eV, ε₁ is negative for one polarisation and positive for another. But to count as hyperbolic it has to be larger in size than ε₂ in both, and no such range is 0.05 eV wide. Within that stretch it comes nearest at 1.36 eV, where ε is −14 + 45i along a, 2.4 + 35i along b and −13 + 39i along c."]}, "run_times": {"this_property": ["r²SCAN single point with independent-particle optics (13 atoms, 256 k-points, 128-point k-mesh for the optics, 187 bands, k·p interpolation between the k-points): 2.4 min on 4 vCPUs (AMD EPYC)."]}}